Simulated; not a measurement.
{"formula": "ZnInAlTe3Se", "space_group": "P1", "property": "surface energy and band edges", "of": {"face": "(0 1 1)", "terminations": ["Se, with Al at 0.73 Å beneath it as cut", "Te, with Zn at 0.75 Å beneath it as cut"]}, "method": {"name": "r²SCAN+rVV10 on a slab", "program": "dft"}, "notes": ["The cut breaks 2.5 Al–Te (2.62 Å) and 2.5 Zn–Se (2.49 Å) bonds per nm², for the two new faces together.", "The slab's two sides differ, so its energy and stress are their means, and any pair of numbers is in the order of the terminations.", "The slab is bare and stoichiometric. A learned potential (PET-OMat) chose its cut.", "The values leave out spin–orbit coupling.", "The remaining notes are on the crystal's structure and ground state.", "The gap in r²SCAN+rVV10 is typically 20 to 30% too narrow, by our tests.", "With spin–orbit coupling a gap in r²SCAN+rVV10 is usually too narrow, so it needn't be nearer the real one than the gap without."], "caution": "Some of these results are doubtful; see the notes after them.", "structure": {"cell": {"a": 5.923, "b": 5.919, "c": 7.312, "alpha": 66.11, "beta": 66.42, "gamma": 89.5}, "sites": [["Zn", "1a", 0, 0, 0], ["In", "1a", 0.7546, 0.2362, 0.4863], ["Al", "1a", 0.5191, 0.4771, 0.0029], ["Te", "1a", 0.1608, 0.6351, 0.2533], ["Te", "1a", 0.3626, 0.401, 0.7401], ["Te", "1a", 0.9152, 0.8378, 0.7411], ["Se", "1a", 0.6182, 0.1055, 0.2369]], "relaxed_in": "r²SCAN+rVV10", "starting_structure": "a calculated one from the Open Quantum Materials Database", "slab": {"atoms": 28, "thickness_A": 21.2, "surface_cell": {"a": 5.92, "b": 7.31, "gamma": 113.1}}}, "values": {"mean_surface_energy_J_per_m2": null, "ionisation_energy_eV": null, "electron_affinity_eV": null}, "ground_state": {"method": "r²SCAN+rVV10", "program": "dft", "energy_above_hull_meV_per_atom": 32, "magnetic_order": "none"}, "notes_on_the_results": {"notes": ["As cut, the slab has an electric field inside, from a polar cut or from charge that passes between its sides, and it wasn't relaxed. Another termination of this face needn't have one. Such a field tilts a slab's levels, and makes its energy depend on its thickness. So its figures are unreliable, and none is given as a value."], "on_the_method": {"known_error": "None applies, since it gives no value."}}, "run_times": {"this_property": ["The learned potential PET-OMat, first guess at the structure, which DFT may not use (7 atoms): 11 s on 4 vCPUs (AMD EPYC).", "The learned potential PET-OMat, screening and relaxations of candidate slabs, 5 runs (at most 128 atoms): from 48 s (1 face) to 2.8 min (13 faces) on 16 vCPUs, summing to 6.4 min.", "r²SCAN+rVV10 single point, 30 runs: from 8 s (14 atoms, 90 k-points) to 9.7 min (56 atoms, 50 k-points, cell with vacuum) on 16 vCPUs, summing to 58 min.", "r²SCAN+rVV10 single point, 6 runs: from 27 s to 66 s (both of those: 7 atoms, 60 k-points) on 4 vCPUs (Intel Xeon), summing to 4.3 min.", "r²SCAN+rVV10 relaxation in a fixed cell, 2 runs (cell with vacuum): 78 s (42 atoms, 6 k-points, 5 steps) and 2.8 min (56 atoms, 8 k-points, 6 steps) on 16 vCPUs (Intel Xeon).", "r²SCAN+rVV10 single point with band energies (56 atoms, 15 k-points, bands at 22 k-points, cell with vacuum): 1.7 min on 16 vCPUs (AMD EPYC).", "r²SCAN+rVV10 single point with band energies, 2 runs (7 atoms, bands at 1 k-point): 22 s (36 k-points) and 26 s (48 k-points) on 4 vCPUs (Intel Xeon).", "HSE06 single point with band energies (7 atoms, 48 k-points, bands at 3 k-points): 27 s on 16 vCPUs (AMD EPYC).", "HSE06 single point (42 atoms, 6 k-points, cell with vacuum): 2.9 min on 16 vCPUs (Intel Xeon).", "Together these used 20 vCPU-hours.", "These runs were for 10 cuts of its faces together."]}}